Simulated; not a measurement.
{"formula": "PrInO3", "space_group": "Pnma", "property": "point defect", "of": {"defect": "Mg on Pr's site"}, "method": {"name": "DD-RSH-CAM supercell at one k-point, with the atoms held where r²SCAN left them after a search in PBEsol, and corrected for its size", "program": "VASP 6.6.1, with our DFT code for the band gap and the permittivities, and pydefect 0.10.1 for the correction", "known_error": "Four deep acceptors' levels were 0.4 to 1.2 eV deeper than measured."}, "notes": ["Charges from +3 to −1 were calculated, in a supercell of 80 atoms whose images lie 11.4 Å apart. There, at one mean-value k-point, away from Γ, VASP relaxed 15 defect structures with PBEsol, and then, with r²SCAN, the best at each charge that the defect held. A relaxation stops, often at its first step in the second functional, once it is predicted to gain under 4 meV more in the first or 8 meV in the second, and that gain is counted. One that runs out of steps may have up to 50 meV left. The size correction (after Kumagai and Oba) uses a static permittivity of 18 to 22 by axis.", "A real Pr ion may take a hole itself, and turn tetravalent, so a state or level that has holes on other atoms may not be real.", "This Mg has no valence electron left to give once the defect's charge is −1, so at +1 the further holes are on the host's atoms. Only the nearest neighbours are listed, so longer bonds may be left out.", "In our tests on nine oxides of Zn, Cd or main-group metals, DD-RSH-CAM's gap was always wider than the measured one, by 0.7 eV on average. So this gap may be too wide, and levels may lie nearer one edge or both than is given.", "The remaining notes are on the crystal's structure and ground state.", "Pr is calculated as trivalent, with its 4f electrons held in the core, so their moment and levels are left out. Its PAW file is pslibrary's, regenerated with an added f projector that was set by agreement with VASP.", "Pr's filled 4f level can really lie above the anions' bands, and narrow the gap greatly.", "The gap in r²SCAN is usually too narrow, unless a real 4f level lies inside it."], "caution": "Some of these results are doubtful; see the notes after them.", "values": {"host_band_gap_eV": 5.25, "stable_charges": [1, -1], "transition_levels": [{"charges": "+1/-1", "above_valence_band_eV": 1.48, "below_conduction_band_eV": 3.77}]}, "structure": {"cell": {"a": 5.958, "b": 8.205, "c": 5.676}, "sites": [["Pr", "4c", 0.0606, 0.25, 0.4812], ["In", "4a", 0, 0, 0], ["O", "4c", 0.4526, 0.25, 0.6182], ["O", "8d", 0.1971, 0.5618, 0.6945]], "relaxed_in": "r²SCAN", "starting_structure": "a calculated one from the Materials Project"}, "ground_state": {"method": "r²SCAN", "program": "our DFT code", "energy_above_hull_meV_per_atom": 0, "magnetic_order_without_4f_moments": "none"}, "notes_on_the_results": {"notes": ["VASP then ran DD-RSH-CAM on three of the defect's structures and on the perfect cell, with the atoms held. Those are the states that were stable in r²SCAN or might become so, and the hybrid hasn't tested any other charge. The valence-band top is the perfect cell's highest level, moved by r²SCAN's step from its k-point to the true top, and the gap of 5.2 eV is DD-RSH-CAM's by our DFT code. The 4f electrons of Pr are held in the core, so any band edge, level or trapping that they would bring is left out. DD-RSH-CAM's share of exact exchange falls from 100% at short range to 23% at long range, which is the inverse of the crystal's electronic permittivity, and is half way between at 0.3 Å.", "As the Fermi level rises through the gap, the defect's charge goes from +1 to −1. (+1/−1) lies 1.48 eV above the valence-band top and 3.77 eV below the conduction-band bottom. It takes more than one electron at once (negative U), and there the charge 0 lies 0.15 eV higher.", "Counting from the valence-band top, the study from r²SCAN's energies, in HSE06's gap of 4.2 eV, has (+1/0) unsettled at 0.37 eV; (0/−1) at 0.77 eV. That puts (0/−1) 3.44 eV below HSE06's conduction-band bottom. That study's energy at a charge of 0 isn't plain r²SCAN's, whose self-interaction tends to spread a carrier. The trapped hole's energy is taken from its orbital, as calculated in the same structure without that carrier.", "At a charge of −1, it has 4 O at 2.00 to 2.32 Å, where Pr had 6 O at 2.36 to 2.67 Å (of which 2 O are now 3.37 Å away), and lies 0.4 Å off the site. At a charge of +1, it has 6 O at 2.09 to 2.45 Å, where Pr had 6 O at 2.36 to 2.67 Å, and lies 0.5 Å off the site, and one O atom has moved 1.1 Å towards the defect's site, and two O have formed a bond of 1.55 Å.", "At a charge of +1, DD-RSH-CAM leaves a force of 1.6 eV/Å, net of any in the perfect cell, on an atom, so that state might gain up to some tenths of an eV by relaxing. With self-interaction taken out, the study in r²SCAN traps a hole 0.77 eV from the valence-band top, at a charge of 0. Methods can differ by half an eV or more on such a carrier, even on one structure.", "The remaining notes are on the crystal's structure and ground state.", "Learned potentials relaxed some other structures of this formula and put them higher, and DFT didn't calculate them, so one may still be lower."]}, "run_times": {"this_property": ["Our DFT code, r²SCAN DFPT permittivity and Born charges with their ground state (20 atoms, 36 k-points, 144-point k-mesh for the field's response in a reduced basis): 7.0 min on 4 vCPUs (Intel Xeon 6975P-C).", "Our DFT code, RPA@r²SCAN dielectric matrix at one q-point with its ground state (20 atoms, 2 k-points, 1,158 empty bands, 150 eV screening cutoff): 16 s on 16 vCPUs (AMD EPYC).", "Our DFT code, DD-RSH-CAM single point (20 atoms, 24 k-points): 29 s on 16 vCPUs (AMD EPYC).", "Our DFT code, DD-RSH-CAM's screened stand-in single point with band energies (20 atoms, 24 k-points, bands at 2 k-points): 2.5 min on 16 vCPUs (Intel Xeon).", "Our DFT code, r²SCAN single point (20 atoms, 36 k-points): 7 s on 4 vCPUs (AMD EPYC 9R45).", "Our DFT code, HSE06 single point with band energies (20 atoms, 24 k-points, bands at 2 k-points): 57 s on 16 vCPUs (AMD EPYC).", "Our DFT code, r²SCAN single point with band energies (20 atoms, 64 k-points, bands at 4 k-points): 18 s on 4 vCPUs (Intel Xeon 6975P-C).", "Our DFT code, r²SCAN DFPT Γ-point phonons, permittivity and Born charges with their ground state (20 atoms, 36 k-points, 144-point k-mesh for the field's response in a reduced basis): 27 min on 4 vCPUs (Intel Xeon 6975P-C).", "pydefect, finite-size charge corrections, 29 runs: 2 to 3 s each on 4 vCPUs, summing to 65 s.", "Its runs, timed or not, include those on the perfect crystal, and the semilocal search for the defect's structures."]}}